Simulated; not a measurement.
{"formula": "MgSn(AsO4)2", "space_group": "C2/m", "property": "refractive index and optical absorption", "method": {"name": "r²SCAN by independent particles, moved to HSE06's gap, without excitons, local fields, phonons or spin–orbit coupling", "program": "dft", "known_error": "In our tests on 54 crystals with direct gaps over 1.2 eV, it missed the refractive index measured below the gap by 3% on average, while Abbe numbers were about a quarter too high, and absorption near the edge was often only half the measured."}, "notes": ["The onsets share the error of HSE06's gap. In our tests on 31 oxides and halides of Zn, Cd, Ga, In, Ge, Sn or Sb, HSE06's gap was nearly always narrower than the measured one, by 0.55 eV on average.", "The remaining notes are on the crystal's structure and ground state.", "The gap in r²SCAN is typically 20 to 30% too narrow, by our tests."], "structure": {"cell": {"a": 8.145, "b": 5.498, "c": 6.575, "beta": 91.11}, "sites": [["Mg", "2a", 0, 0, 0], ["Sn", "2c", 0, 0, 0.5], ["As", "4i", 0.35, 0, 0.2505], ["O", "4i", 0.2416, 0, 0.0391], ["O", "4i", 0.246, 0, 0.4702], ["O", "8j", 0.0246, 0.2474, 0.7403]], "relaxed_in": "r²SCAN", "starting_structure": "a calculated one, made by putting other elements into a structure from the Materials Project or the Crystallography Open Database and relaxing it with the learned potential PET-OMat"}, "values": {"refractive_index_at_long_wavelengths": 1.78, "electronic_permittivity": 3.16, "refractive_index_at_589_nm": 1.8, "refractive_index_at_589_nm_by_polarisation": {"along b": 1.79, "at 20° from a": 1.79, "at 21° from c": 1.84}, "birefringence_at_long_wavelengths": 0.05, "birefringence_at_589_nm": 0.047, "abbe_number": 43, "onset_of_direct_absorption_at_1_per_μm_eV": 4.46, "onset_above_band_gap_eV": 0.78, "onset_of_direct_absorption_at_10_per_μm_eV": 5.61, "direct_absorption_at_589_nm_per_μm": 0, "efficiency_of_an_ideal_solar_cell_0.5_μm_thick_by_direct_absorption_percent": 0.2}, "ground_state": {"method": "r²SCAN", "program": "dft", "energy_above_hull_meV_per_atom": 31, "magnetic_order": "none"}, "notes_on_the_results": {"notes": ["Every transition is moved up by 1.14 eV, which makes the least direct gap 3.70 eV, as in HSE06. That is also its band gap, to within 0.02 eV.", "The transition across r²SCAN's least direct gap, at Γ, is weak: its Kane energy 2|p|²/m is 0.40 eV, as a mean over polarisations. The first transition at that point whose mean Kane energy is 1 eV or more lies 1.24 eV higher.", "Direct absorption that is under 1 per μm, but can still matter in a thick piece, begins at the least direct gap of 3.70 eV.", "Some polarisation reaches 1 per μm at 3.74 eV, and at 5.17 eV all of them do, a spread of 1.43 eV. The first polarisation lies along b and the last at 43° from c, 90° apart.", "Up to 11 eV, the mean ε₂, smoothed, has a peak of 2.7 at 9.0 eV."]}, "run_times": {"this_property": ["HSE06 single point with band energies (12 atoms, 75 k-points, bands at 3 k-points): 19 s on 16 vCPUs (AMD EPYC).", "r²SCAN single point with independent-particle optics, 2 runs (12 atoms, 128 k-points): 12 s (1 k-point for the optics, 19 empty bands) and 2.2 min (34 empty bands) on 4 vCPUs (AMD EPYC).", "Together these used 15 vCPU-minutes."]}}